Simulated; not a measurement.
{"formula": "Sc3Mn3Al7Si5", "space_group": "P6_3/mmc", "property": "altermagnetism and spin splitting", "method": {"name": "r²SCAN", "program": "dft", "known_error": "Its classing of a given order agreed with a second analysis for all 137 antiferromagnets in our tests, and r²SCAN overstated the largest splitting by 40% in the one metal that we set against photoemission (Yang et al., arXiv:2405.12575)."}, "notes": ["Those differ slightly, which adds to the error of any difference between the runs, and can by itself fail a check.", "A mean splitting is over a k-mesh with points where symmetry allows no splitting, which in our tests made it typically 5% too low, and can hide most of a small one."], "caution": "The crystal's structure or ground state is in some doubt; see the notes after the results.", "values": {"is_altermagnet": true, "largest_spin_moment_within_a_sphere_μB": 0.58, "wave_type": "g", "mean_splitting_in_the_top_1_eV_of_filled_states_eV": 0.014, "mean_splitting_in_the_bottom_1_eV_of_empty_states_eV": 0.017, "largest_splitting_in_those_filled_states_eV": 0.105, "largest_spin_polarisation_of_a_current_percent": 0, "is_clearly_below_other_sorts_of_order": false, "best_other_order_less_best_altermagnet_meV_per_magnetic_atom": 0.4}, "structure": {"cell": {"a": 8.278, "c": 8.902}, "sites": [["Sc", "6h", 0.2005, 0.401, 0.25], ["Mn", "6g", 0.5, 0, 0], ["Al", "2b", 0, 0, 0.25], ["Al", "12k", 0.1643, 0.3286, 0.58], ["Si", "4f", "1/3", "2/3", 0.0374], ["Si", "6h", 0.5598, 0.1196, 0.25]], "relaxed_in": "r²SCAN", "starting_structure": "a measured one from the Crystallography Open Database"}, "ground_state": {"method": "r²SCAN", "program": "dft", "energy_above_hull_meV_per_atom": 9, "magnetic_order": "antiferromagnetic"}, "notes_on_the_results": {"notes": ["In the calculated order, spins are parallel out to 4.14 Å, and opposed in all of the Mn–Mn pairs at 4.45 Å and in all at 6.08 Å. The real crystal's pattern can be another.", "It is an altermagnet, of g-wave type. No translation or inversion takes one spin's atoms to the other's, but a sixfold screw rotation does. So the two spins' bands are split, with a sign that changes across four surfaces through Γ. Of the orders that were searched, the best that isn't an altermagnet lies within 4 meV per Mn of it, which is too close to rank. An order that alternates from cell to cell is no altermagnet. For each of the 3 distinct ways to double the cell, the one that is most like this order was also run, with no atom moved from this order's own relaxed structure. The lowest of those, which alternates across the (001) planes, lies within 4 meV per Mn of it, which is too close to rank. The energy that is given for the best other order counts the lowest of the doubled cells too.", "The splittings leave out spin–orbit coupling, and are between each band and the same band of the other spin at its k-point. The largest splitting found in the top 1 eV of the filled states is 0.11 eV, between −0.89 and −0.79 eV from the Fermi level, at a point near k = (0.38, 0, 0.38). Bands are paired in order of energy, which understates a splitting where they cross. By its symmetry, a current is unpolarised in every direction. Here k is in the reciprocal axes of the conventional cell.", "The remaining notes are on the crystal's structure and ground state.", "DFT often gives a metal weak moments that the real one lacks, so this one's may not be real."]}, "run_times": {"this_property": ["r²SCAN single point, 3 runs (spin-polarised): from 34 s (36 atoms, 6×6×6 k-mesh) to 2.2 min (72 atoms, 108 k-points) on 16 vCPUs (AMD EPYC), summing to 4.4 min.", "r²SCAN single point, 2 runs (72 atoms, 108 k-points, spin-polarised): 25 to 46 min each on 16 vCPUs (AMD EPYC).", "Together these used 20 vCPU-hours."]}}